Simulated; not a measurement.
{"formula": "La3ScAl8", "space_group": "R3m", "property": "relaxed structure and formation energy", "method": {"name": "r²SCAN", "program": "dft", "known_error": "On alloys and other crystals with few anions or none in our tests, it missed measured formation enthalpies by 0.05 eV per atom and volumes by 1.5% on average. Its competing phases and elements may have used any of our builds. Put on one zero, their energies agreed within 0.13 meV per atom in nine of ten, but about one magnetic run in fifty ended in another state."}, "notes": ["A learned potential took the relaxation's first steps, and DFT finished it. No distortion of lower symmetry was looked for, except any that an order of spins or orbitals brings, so the crystal may be unstable against one.", "The hull is built from a list of measured and predicted phases of these elements, in the same method. Most of those were relaxed by a learned potential and then loosely by DFT, which in a few left the potential's cell as it was.", "In our tests the cohesive energies of 22 transition metals missed by 0.4 eV per atom on average, and a compound carries its elements' errors in proportion.", "The states at the Fermi level are averaged over about 0.1 eV.", "A label such as La1 counts that element's sites, in the structure's order.", "The formation energy is relative to double hcp La, hcp Sc (ferromagnetic in r²SCAN, unlike the real metal; the moments lower that metal by about 40 meV per Sc atom) and fcc Al.", "Our list of phases has no other structure of this formula, so none was compared.", "The relaxed crystal is itself among the listed phases, one from the Materials Project."], "structure": {"cell": {"a": 5.652, "c": 27.808}, "sites": [["La", "3a", 0, 0, 0], ["La", "3a", 0, 0, 0.125], ["La", "3a", 0, 0, 0.4996], ["Sc", "3a", 0, 0, 0.6246], ["Al", "3a", 0, 0, 0.3117], ["Al", "3a", 0, 0, 0.813], ["Al", "9b", 0.1659, 0.8341, 0.898], ["Al", "9b", 0.1678, 0.8322, 0.393]], "relaxed_in": "r²SCAN", "before_relaxation": {"source": "a calculated one from the Materials Project", "space_group": "R3m", "cell": {"a": 5.655, "c": 28.008}, "sites": [["La", "3a", 0, 0, 0], ["La", "3a", 0, 0, 0.126], ["La", "3a", 0, 0, 0.5012], ["Sc", "3a", 0, 0, 0.6257], ["Al", "3a", 0, 0, 0.3126], ["Al", "3a", 0, 0, 0.8135], ["Al", "9b", 0.1662, 0.8338, 0.8983], ["Al", "9b", 0.1678, 0.8322, 0.3942]]}}, "values": {"formation_energy_eV_per_atom": -0.501, "energy_above_hull_meV_per_atom": 37, "cohesive_energy_eV_per_atom": 4.21, "band_gap_eV": 0.0, "states_at_fermi_level_per_eV_per_atom": 0.7, "unenhanced_sommerfeld_coefficient_mJ_per_K2_per_mol_of_atoms": 1.65, "density_g_per_cm3": 4.39, "volume_Å3_per_atom": 21.37, "magnetic_order": "none", "dimensions_of_bonding": 3, "is_polar": true, "nearest_neighbours_Å": {"Al–Al": 2.77, "Sc–Al": 3.26, "La–Al": 3.27}, "neighbours": {"La1": "12 Al (3 at 3.27, 6 at 3.28 and 3 at 3.32 Å), 3 Sc at 3.47 Å and 1 La at 3.48 Å", "La2": "12 Al (3 at 3.32, 6 at 3.36 and 3 at 3.38 Å) and 4 La (3 at 3.46 and 1 at 3.48 Å)", "La3": "12 Al (3 at 3.31, 6 at 3.36 and 3 at 3.39 Å), 3 La at 3.46 Å and 1 Sc at 3.48 Å", "Sc": "12 Al (3 at 3.26, 6 at 3.28 and 3 at 3.31 Å) and 4 La (3 at 3.47 and 1 at 3.48 Å)", "Al1": "6 Al (3 at 2.77 and 3 at 2.79 Å), 3 Sc at 3.31 Å and 3 La at 3.32 Å [icosahedron]", "Al2": "6 Al (3 at 2.87 and 3 at 2.90 Å) and 6 La (3 at 3.31 and 3 at 3.32 Å) [icosahedron]", "Al3": "6 Al at 2.77 to 2.87 Å, 4 La (1 at 3.27, 2 at 3.36 and 1 at 3.38 Å) and 2 Sc at 3.28 Å [icosahedron]", "Al4": "6 Al at 2.79 to 2.90 Å, 1 Sc at 3.26 Å and 5 La (2 at 3.28, 2 at 3.36 and 1 at 3.39 Å) [icosahedron]"}, "lowest_mixture_of_other_formulas": [{"formula": "LaAl2", "space_group": "Fd-3m", "share_of_atoms": 0.75, "formation_energy_eV_per_atom": -0.541, "structure_is_from": "the Materials Project"}, {"formula": "ScAl2", "space_group": "Fd-3m", "share_of_atoms": 0.25, "formation_energy_eV_per_atom": -0.53, "structure_is_from": "the Materials Project"}], "energy_above_that_mixture_meV_per_atom": 37}, "notes_on_the_results": {"notes": ["No lower state came from starting with parallel or opposed spins. The first, coarse run had moments, which died in the relaxation."]}, "run_times": {"relaxation_and_ground_state": ["The learned potential PET-MAD, first guess at the structure, which DFT may not use (12 atoms): 12 s on 4 vCPUs (AMD EPYC).", "r²SCAN single point, 7 runs (12 atoms): from 12 s (200 k-points, light settings) to 31 s (196 k-points, spin-polarised, light settings) on 4 vCPUs (AMD EPYC), summing to 2.6 min.", "r²SCAN single point, 3 runs (24 atoms, spin-polarised, light settings): from 12 s (98 k-points) to 28 s (100 k-points) on 16 vCPUs (AMD EPYC), summing to 61 s.", "r²SCAN relaxation, 3 runs (12 atoms): from 10 s (392 k-points, 3 steps) to 19 s (196 k-points, spin-polarised, 4 steps) on 16 vCPUs (AMD EPYC), summing to 44 s.", "r²SCAN single point with band energies (12 atoms, 196 k-points, bands at 98 k-points): 15 s on 16 vCPUs (AMD EPYC).", "Together these used 43 vCPU-minutes."]}}